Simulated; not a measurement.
{"formula": "Cu6Zn5Si", "space_group": "Cmmm", "property": "electric field gradients and quadrupole couplings", "method": {"name": "r²SCAN", "program": "dft", "known_error": "In our tests on 74 crystals, 83 quadrupole couplings of various elements lay typically 10% from the measured ones, and within 25% four times in five, though small ones can be far off."}, "notes": ["The gradients are for atoms at rest. Vzz is the tensor's principal value of largest size. A coupling is the size of eQVzz/h, for the isotope's tabulated quadrupole moment Q (Stone, IAEA, INDC(NDS)-0833, 2021). A site's number counts its element's sites in the structure's order."], "caution": "Some of these results are doubtful; see the notes after them.", "structure": {"cell": {"a": 4.048, "b": 12.201, "c": 6.009}, "sites": [["Cu", "4k", 0, 0, 0.2621], ["Cu", "8n", 0, 0.3386, 0.2521], ["Zn", "2b", 0.5, 0, 0], ["Zn", "4i", 0, 0.168, 0], ["Zn", "4j", 0, 0.1721, 0.5], ["Si", "2c", 0.5, 0, 0.5]], "relaxed_in": "r²SCAN", "starting_structure": "a calculated one from the Alexandria database"}, "values": {"sites": {"Cu1": {"Vzz_1e21_V_per_m2": -1.16, "asymmetry": 0.02, "Vzz_axis": "along b", "isotope": "63Cu", "quadrupole_coupling_size_MHz": 6.19, "highest_NQR_line_MHz": 3.09}, "Cu2": {"Vzz_1e21_V_per_m2": 0.92, "asymmetry": 0.65, "Vzz_axis": "at 12° to its shortest bond (to Si)", "isotope": "63Cu", "quadrupole_coupling_size_MHz": 4.89, "highest_NQR_line_MHz": 2.61}, "Zn1": {"Vzz_1e21_V_per_m2": 1.89, "asymmetry": 0.91, "isotope": "67Zn", "quadrupole_coupling_size_MHz": 5.57, "highest_NQR_line_MHz": 1.49}, "Zn2": {"Vzz_1e21_V_per_m2": -0.52, "asymmetry": 0.67, "isotope": "67Zn", "quadrupole_coupling_size_MHz": 1.54, "highest_NQR_line_MHz": 0.43}, "Zn3": {"Vzz_1e21_V_per_m2": -0.92, "asymmetry": 0.22, "isotope": "67Zn", "quadrupole_coupling_size_MHz": 2.73, "highest_NQR_line_MHz": 0.81}, "Si": {"Vzz_1e21_V_per_m2": -0.23, "asymmetry": 0.25}}}, "ground_state": {"method": "r²SCAN", "program": "dft", "energy_above_hull_meV_per_atom": 35, "magnetic_order": "none"}, "notes_on_the_results": {"notes": ["At Cu2, a coarser mesh of k-points changes the gradient by 16%.", "By Löwdin's projections, Cu1's d orbitals hold 9.78 electrons, and dxy + dx²−y² − (dxz + dyz)/2 − dz² is −0.03, with z along the axis of Vzz; Cu2's d orbitals hold 9.80 electrons, and dxy + dx²−y² − (dxz + dyz)/2 − dz² is +0.03, with z along the axis of Vzz. These counts move charge from anions to cations, so they compare only between sites with like neighbours, and to about 0.03 electron. A positive imbalance makes Vzz more positive, but uneven p orbitals, which aren't counted, often outweigh it.", "At Zn1, Zn2, Zn3 and Si, a coarser mesh of k-points may change the gradient by up to a quarter, or by 0.04 × 10²¹ V/m² where it is small.", "Where the asymmetry is near 1, Vzz's sign and axis say little."]}, "run_times": {"this_property": ["r²SCAN single point with electric field gradients (12 atoms, 1,280 k-points): 33 s on 16 vCPUs (Intel Xeon).", "r²SCAN single point with electric field gradients (12 atoms, 576 k-points): 70 s on 4 vCPUs (Intel Xeon).", "r²SCAN single point (12 atoms, 576 k-points): 71 s on 4 vCPUs (Intel Xeon).", "Together these used 18 vCPU-minutes."]}}